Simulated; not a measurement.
{"formula": "PdTi3S6", "space_group": "P-31c", "property": "optical response and colour of a metal", "method": {"name": "r²SCAN", "program": "dft", "known_error": "In our tests on 21 metals, its reflectance near 633 nm missed the measured one by 4 percentage points in the median, but by 19 to 28 in copper, TiN and AuAl₂, and in an earlier test by 38 in VN."}, "notes": ["The spectrum is that of independent particles, without local fields or spin–orbit coupling. The free electrons' damping isn't calculated, but taken as 0.1 eV. The transitions between bands are smeared by 0.1 eV, and their lifetimes, which would smooth peaks and dips, are left out.", "A reflectance is a flat surface's at normal incidence, and the colour is that of its mirror reflection in daylight. They and ε are means over polarisations. The film is free-standing and has that mean ε, and the sunlight is AM1.5G. The sphere is far smaller than the wavelength, and a value for a range is a mean over photon energy. The dip is the lowest clear local minimum from 390 to 750 nm, and its place is only rough.", "The lowest plasmon is taken as the first energy at which ε₁ rises through zero with an ε₂ under 2, or under 5 if that zero is sharp. The strongest peak of energy loss can lie far higher. Over 8 eV ε₁ often grazes zero, so the plasmon can be many eV wide, and another zero could have counted. Its energy hasn't been tested against measurement."], "structure": {"cell": {"a": 5.938, "c": 11.852}, "sites": [["Pd", "2c", "1/3", "2/3", 0.25], ["Ti", "2b", 0, 0, 0], ["Ti", "4f", "1/3", "2/3", 0.5061], ["S", "12i", 0, 0.3316, 0.6199]], "relaxed_in": "r²SCAN", "starting_structure": "a guess, made by putting other elements into another crystal's structure, and relaxing or resizing it with learned potentials"}, "values": {"unscreened_plasma_energy_of_free_electrons_eV": 1.81, "least_unscreened_plasma_energy_over_polarisations_eV": 1.62, "polarisation_of_plasmon_and_onset": "along c", "lowest_plasmon_eV": 20.76, "interband_onset_eV": null, "reflectance_percent": {"450 nm": 33, "550 nm": 39, "633 nm": 40, "650 nm": 39}, "permittivity_at_633_nm": {"ε1": 5.9, "ε2": 12}, "dip_in_reflectance": {"wavelength_nm": 470, "reflectance_percent": 32}, "interband_ε2": {"0.5 eV": 31, "0.75 eV": 26, "1 eV": 22, "1.25 eV": 15, "1.5 eV": 12, "2 eV": 12, "3 eV": 10, "5 eV": 8.0}, "colour_CIELAB": {"L*": 68, "a*": 1, "b*": 6, "C*": 6}, "sunlight_absorbed_by_an_opaque_piece_percent": 58, "daylight_through_a_10_nm_film_percent": 39, "width_of_hyperbolic_range_eV": 0.0, "absorption_of_a_small_sphere_in_water_um2_per_um3": {"400 to 700 nm": 16, "700 to 1350 nm": 8.2}, "mean_interband_ε2_from_800_to_2500_nm": 21}, "ground_state": {"method": "r²SCAN", "program": "dft", "energy_above_hull_meV_per_atom": 0, "magnetic_order": "none"}, "notes_on_the_results": {"notes": ["The free electrons' plasma energy is 1.81 eV (1.6 across c and 2.1 along c). The plasmon is given for light polarised along c, where the crystal conducts best. That polarisation's ε₁ first rises through zero at 0.57 eV, but with an ε₂ of 33 that is too damped to count as a plasmon. The lowest zero that is sharp, or has little loss, is the plasmon at 20.76 eV. By axis, the lowest plasmons are: 7.78 eV (a zero at 0.32 eV is too damped) across c and none under 8 eV (a zero at 0.57 eV is too damped) along c.", "Up to 8 eV, the mean ε₂ of the transitions between bands has local peaks of 10 at 3.1 eV and 8.8 at 4.6 eV. For light polarised along c, the ε₂ of the transitions between bands is already over 1 at 0.3 eV, the lowest energy that is looked at, so no onset is given. A clear window, in which it stays under 1 just above the plasmon, is looked for only where the plasmon lies under 5 eV.", "At 633 nm, depending on the polarisation, it reflects 41% across c and 39% along c, a contrast of 2 points.", "The absorption of a small sphere of it in water has no strong, clear peak between 0.5 and 5 eV, but rises to 54 μm² per μm³ by 5 eV. The sphere's plasmon needs ε₁ near −3.5 and a small ε₂.", "From 5.51 eV to 6.29 eV, ε₁ is negative for one polarisation and positive for another, and that is the widest of several such stretches. But to count as hyperbolic it has to be larger in size than ε₂ in both, and no such range is 0.05 eV wide. Within that stretch it comes nearest at 6.00 eV, where ε is −0.40 + 5.7i across c and 0.71 + 6.4i along c."]}, "run_times": {"this_property": ["r²SCAN single point with independent-particle optics (20 atoms, 256 k-points, 237 bands, k·p interpolation between the k-points): 2.6 min on 16 vCPUs (Intel Xeon)."]}}